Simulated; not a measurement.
{"formula": "C36H34N2NiO6", "space_group": "P-1", "property": "effective masses", "method": {"name": "r²SCAN+rVV10 without spin–orbit coupling or phonons, as the bare bands' conductivity masses, averaged over each edge's carriers at 300 K", "program": "The DFT code and BoltzTraP2 26.3.1", "known_error": "We have no test on magnets or on bands as narrow as its holes', whose masses depend strongly on the functional, and whose real carriers often hop as small polarons."}, "notes": ["A carrier's mass is the harmonic mean over directions.", "The distance to the next band is the least at one k-point, among the states within 0.1 eV of the edge.", "A density-of-states mass is that of one band with both spins which would hold as many carriers.", "The moments are held in their order, which a real crystal may have lost at 300 K. Another order, even of nearly the same energy, can halve or double a heavy mass.", "Values are capped at 50 mₑ. A heavier mass is only rough, and the interpolation's noise can make it far too light.", "Coordinates of k are in the reciprocal axes of the conventional cell.", "The remaining notes are on the crystal's structure and ground state.", "Without a U, the gap in r²SCAN+rVV10 of a compound with moments on an open d shell can be several times too narrow.", "r²SCAN+rVV10 can choose the wrong magnetic order, or give one to a crystal that really has none."], "caution": "The crystal's structure or ground state is in some doubt; see the notes after the results.", "structure": {"cell": {"a": 6.087, "b": 7.267, "c": 17.142, "alpha": 98.08, "beta": 96.13, "gamma": 95.54}, "sites": [["N", "2i", 0.3899, 0.3959, 0.9136], ["H", "2i", 0.0294, 0.9046, 0.2555], ["H", "2i", 0.023, 0.7043, 0.5196], ["H", "2i", 0.0323, 0.3516, 0.2348], ["H", "2i", 0.1448, 0.5638, 0.9467], ["H", "2i", 0.2006, 0.5584, 0.8469], ["H", "2i", 0.1867, 0.7262, 0.679], ["H", "2i", 0.2293, 0.5428, 0.3583], ["H", "2i", 0.2788, 0.317, 0.7201], ["H", "2i", 0.2819, 0.4866, 0.0854], ["H", "2i", 0.3359, 0.0281, 0.3629], ["H", "2i", 0.3269, 0.9274, 0.4959], ["H", "2i", 0.3253, 0.7349, 0.1047], ["H", "2i", 0.3245, 0.3332, 0.4634], ["H", "2i", 0.393, 0.6863, 0.9244], ["H", "2i", 0.395, 0.1307, 0.9402], ["H", "2i", 0.3819, 0.9116, 0.8037], ["H", "2i", 0.4124, 0.6003, 0.1794], ["Ni", "1a", 0, 0, 0], ["C", "2i", 0.028, 0.8612, 0.3136], ["C", "2i", 0.0213, 0.7497, 0.462], ["C", "2i", 0.1453, 0.2644, 0.6728], ["C", "2i", 0.1532, 0.3219, 0.5981], ["C", "2i", 0.1931, 0.1159, 0.1302], ["C", "2i", 0.1995, 0.9316, 0.374], ["C", "2i", 0.1946, 0.8748, 0.4482], ["C", "2i", 0.2022, 0.3338, 0.2551], ["C", "2i", 0.2749, 0.5604, 0.9079], ["C", "2i", 0.2955, 0.2487, 0.9402], ["C", "2i", 0.3112, 0.2083, 0.2081], ["C", "2i", 0.3124, 0.4405, 0.3238], ["C", "2i", 0.3425, 0.4487, 0.5835], ["C", "2i", 0.3581, 0.7087, 0.698], ["C", "2i", 0.395, 0.6073, 0.1158], ["C", "2i", 0.4111, 0.44, 0.5102], ["C", "2i", 0.4644, 0.5767, 0.6526], ["C", "2i", 0.4685, 0.8151, 0.7673], ["O", "2i", 0.0117, 0.8683, 0.8861], ["O", "2i", 0.1082, 0.2434, 0.9643], ["O", "2i", 0.2968, 0.0293, 0.0788]], "relaxed_in": "r²SCAN+rVV10", "starting_structure": "a measured one from the Crystallography Open Database"}, "values": {"electron_mass_mₑ": 2.8, "electron_masses_by_direction_mₑ": {"at 23° from [110]": 1.3, "at 13° from [1−10]": 3.2, "normal to the ab plane": "over 50"}, "electron_density_of_states_mass_mₑ": 2.5, "effective_density_of_conduction_states_at_300_K_per_cm3": 1e+20, "conduction_bottom_at": "zone-boundary point k = (0.5, −0.5, 0)", "distance_to_the_next_conduction_band_of_its_spin_eV": 0.69, "distance_to_the_conduction_bottom_of_the_other_spin_eV": 0.0, "hole_mass_mₑ": 13, "hole_masses_by_direction_mₑ": {"at 4° from a": 5.3, "at 18° from the normal to the ab plane": 24, "at 19° from b": "over 50"}, "hole_density_of_states_mass_mₑ": 7.5, "effective_density_of_valence_states_at_300_K_per_cm3": 5.1e+20, "valence_top_at": "Γ", "distance_to_the_next_valence_band_of_its_spin_eV": 0.0, "distance_to_the_valence_top_of_the_other_spin_eV": 0.0}, "ground_state": {"method": "r²SCAN+rVV10", "program": "dft", "energy_above_hull_meV_per_atom": 165, "magnetic_order": "ferromagnetic", "kind_of_order_is_decided_in_this_method": false}, "notes_on_the_results": {"notes": ["Electrons, whose edge lies at the zone-boundary point k = (0.5, −0.5, 0): 1.33 mₑ at 23° from [110], 3.22 at 13° from [1−10] and 76 normal to the ab plane, with a harmonic mean of 2.78. Their density-of-states mass, that of one band with both spins which would hold as many carriers as all their valleys do, is 2.51 mₑ. At the edge's own wavevector, the next band of its spin lies 0.83 eV higher. Among the states within 0.1 eV of the edge, that vertical distance falls to about 0.69 eV. The other spin's edge lies at about the same level.", "Holes, whose edge lies at Γ: 5.35 mₑ at 4° from a, 23.5 at 18° from the normal to the ab plane and 120 at 19° from b, with a harmonic mean of 12.6. Their density-of-states mass, that of one band with both spins which would hold as many carriers as all their valleys do, is 7.49 mₑ. At the edge's own wavevector, the next band of its spin lies 0.23 eV lower. Among the states within 0.1 eV of the edge, that vertical distance falls to zero. The other spin's edge lies at about the same level.", "The remaining notes are on the crystal's structure and ground state.", "The magnetic order is undecided, since the lowest states are too close to rank with confidence."]}, "run_times": {"this_property": ["r²SCAN+rVV10 single point with band energies, 5 runs (79 atoms, 60 k-points, spin-polarised): from 71 s (bands at 38 k-points) to 3.9 min (bands at 320 k-points) on 16 vCPUs (AMD EPYC), summing to 13 min.", "BoltzTraP2, band interpolation and Boltzmann transport (79 atoms, 8 bands, 449 irreducible k-points): 5 s on 4 vCPUs (Intel Xeon).", "Together these used 3.4 vCPU-hours."]}}